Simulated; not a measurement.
{"material": "amorphous Si₁₆Se₇₃Te₁₁", "family": "selector and phase-change alloys", "design": {"base": "Se", "second": "Te", "second_percent": 11, "third": "Si", "third_percent": 16, "fourth": null, "fourth_percent": 0}, "nominal_atomic_percent": {"Se": 73.0, "Si": 16.0, "Te": 11.0}, "method": "One cell of this glass, which learned potentials quenched from the melt and DFT then relaxed. One cell's values scatter about the glass's. The melts were cooled under a load, which was chosen to bring six trial glasses near their measured densities. So fast a quench leaves more disorder than a real glass has, and the composition may really crystallise or unmix. VASP then calculated the cells in r²SCAN+rVV10 at one k-point, without spin. A cell counts as relaxed if no force is over 0.15 eV/Å. A learned potential proposes how the ions follow a strain or a field, and directions in which it slides are pinned. That can leave one cell's modulus a fifth too high. The moduli are Voigt's averages, an upper bound. Neighbours are counted within 0.4 Å of the sum of their covalent radii but not across four-membered rings, and their means are over the atoms. The mean bond length averages each kind of bond's median. The formation energy is from the elements' crystals and molecules, whose runs had their own cutoff and k-meshes, with no correction. The electrons' responses are plain r²SCAN's. The spectrum is of independent electrons on a finer mesh, with the empty bands raised by HSE06's shift. Tauc's line is fitted where α is 100,000 to 400,000 per cm. The index is at 1550 nm, from that spectrum alone. The index leaves out the defects' absorption, below the Tauc gap or under 0.25 eV in r²SCAN. A nearly gapless cell's index can be a fifth from the others'.", "check_against_measurements": {"summary": "Against measurements on chalcogenide films and glasses, this method's mean error, and its root-mean-square error in a change, were: density 3% low and 4% (32 cases, and 1 with no value); Young's modulus 14% low and 20% (32 cases); index 7% high and 11% (18 cases); dielectric constant κ 4% high and 24% (8 cases, and 2 with no value); Tauc gap 22% low and 29% (27 cases). Over amorphous materials of all sorts, they were 1% high and 2% for 50 bond lengths, and 1% high and 13% for 53 coordination numbers. Between like materials the Tauc gap did no better than predicting no change. There were too few cases to judge dielectric constant κ. No formation energy or thermal conductivity was compared.", "properties": {"density": {"bar": "met", "least_change_taken_as_resolved": "10%"}, "Young's modulus": {"bar": "missed, with an error in a change of 20%, against a bar of 13% and 44% for predicting no change", "least_change_taken_as_resolved": "22%"}, "refractive index": {"bar": "missed, with an error in a change of 11%, against a bar of 3.5% and 22% for predicting no change", "least_change_taken_as_resolved": "13%"}, "mean bond length": {"bar": "missed, with an error in a change of 2.7% among films, against a bar of 2% and 22% for predicting no change", "least_change_taken_as_resolved": "4%"}, "mean coordination number": {"bar": "missed, with an error in a change of 13% (15% among films), against a bar of 10% and 69% for predicting no change", "least_change_taken_as_resolved": "17%"}}, "failed": {"Tauc gap, between like materials": "an error in a change of 29%, against a bar of 9% and 24% for predicting no change"}}, "atoms_in_the_cell": {"Se": 73, "Si": 16, "Te": 11}, "density_g_per_cm3": 4.075, "youngs_modulus_gpa": 12.017, "mean_coordination": 2.36, "mean_bond_length_angstrom": 2.368, "formation_energy_ev_per_atom": -0.145, "refractive_index": 2.586, "tauc_gap_ev": 1.431, "bulk_modulus_gpa": 12.087, "shear_modulus_gpa": 4.503, "electronic_dielectric_constant": 6.557, "hse06_gap_between_levels_at_gamma_ev": 1.646, "failures": [], "structure_from_the_learned_potential": {"cubic_cell_side_angstrom": 14.518, "positions_angstrom": {"Se": [[6.229, 2.42, 0.828], [13.996, 11.812, 5.824], [5.596, 12.321, 10.209], [8.867, 14.277, 7.788], [8.894, 10.986, 2.79], [4.159, 5.637, 0.658], [7.493, 3.351, 8.254], [10.158, 11.164, 8.582], [10.453, 8.253, 0.488], [7.08, 10.241, 7.464], [6.866, 10.191, 0.284], [9.115, 0.613, 13.886], [11.642, 5.723, 4.084], [10.826, 5.12, 9.047], [4.639, 4.362, 10.497], [8.452, 12.817, 4.237], [2.377, 9.14, 5.6], [13.333, 9.906, 7.053], [13.528, 0.942, 4.842], [4.629, 13.332, 1.284], [3.385, 9.333, 1.141], [7.773, 5.46, 4.519], [14.136, 11.165, 13.493], [8.721, 6.416, 6.494], [12.954, 2.276, 2.898], [1.038, 12.472, 2.499], [6.212, 6.647, 1.243], [7.404, 13.303, 11.356], [8.757, 4.085, 12.566], [3.972, 3.638, 5.998], [10.984, 13.71, 6.937], [4.268, 0.816, 12.709], [2.307, 7.894, 12.561], [9.814, 9.716, 10.393], [9.322, 3.159, 2.278], [11.82, 13.557, 11.587], [5.676, 5.963, 11.983], [11.774, 2.425, 12.035], [11.667, 4.628, 0.471], [1.337, 8.992, 10.696], [11.815, 6.384, 12.013], [1.975, 1.466, 7.259], [5.88, 9.203, 12.858], [7.096, 1.634, 4.511], [11.6, 8.075, 4.06], [0.382, 12.353, 10.052], [2.772, 6.903, 6.043], [5.701, 9.36, 3.815], [12.473, 13.864, 0.865], [10.345, 3.093, 5.947], [5.321, 8.75, 7.154], [5.572, 5.147, 6.997], [0.153, 4.296, 13.685], [6.009, 12.296, 7.884], [0.378, 3.979, 2.892], [5.336, 7.832, 9.408], [12.548, 10.863, 2.357], [10.405, 11.558, 14.021], [0.577, 0.901, 12.319], [12.036, 9.622, 11.164], [7.092, 1.038, 10.81], [13.865, 7.556, 0.841], [8.62, 14.086, 1.582], [0.681, 8.817, 3.897], [2.505, 1.912, 1.0], [2.119, 6.116, 8.233], [4.383, 3.811, 3.744], [3.047, 11.622, 12.691], [4.505, 13.685, 3.596], [11.018, 9.773, 6.888], [13.529, 1.414, 0.727], [0.042, 3.839, 9.98], [2.271, 4.176, 12.519]], "Si": [[7.72, 1.546, 2.31], [13.997, 2.893, 11.998], [12.176, 8.652, 1.933], [4.321, 5.872, 8.803], [8.661, 3.33, 4.437], [10.997, 4.408, 12.822], [12.011, 6.756, 14.271], [12.094, 11.444, 12.483], [10.911, 13.779, 13.7], [4.514, 0.942, 0.485], [14.395, 10.935, 3.738], [1.066, 10.998, 11.734], [3.675, 9.539, 13.397], [2.378, 1.981, 13.238], [5.559, 8.841, 1.612], [9.389, 4.508, 7.505]], "Te": [[14.188, 0.464, 7.698], [1.945, 14.172, 4.161], [13.934, 5.078, 4.942], [12.788, 2.872, 8.414], [9.2, 1.715, 9.443], [2.898, 5.794, 2.882], [8.045, 6.143, 11.168], [2.483, 12.166, 8.558], [10.812, 14.099, 4.407], [3.478, 0.157, 8.917], [8.234, 8.848, 3.911]]}}, "structure_relaxed_by_dft": {"cubic_cell_side_angstrom": 14.588, "positions_angstrom": {"Se": [[6.229, 2.386, 0.953], [14.134, 11.831, 5.835], [5.637, 12.367, 10.131], [8.972, 14.241, 7.769], [9.125, 11.074, 2.896], [4.306, 5.817, 0.582], [7.483, 3.322, 8.318], [10.236, 11.191, 8.593], [10.462, 8.212, 0.611], [7.089, 10.33, 7.329], [7.004, 10.378, 0.276], [9.068, 0.55, 14.071], [11.652, 5.781, 4.413], [10.806, 5.115, 9.144], [4.588, 4.593, 10.6], [8.609, 12.887, 4.347], [2.441, 9.202, 5.577], [13.445, 9.95, 7.092], [13.541, 1.055, 4.891], [4.702, 13.349, 1.12], [3.493, 9.508, 1.094], [7.84, 5.481, 4.56], [14.205, 11.222, 13.522], [8.625, 6.427, 6.606], [12.849, 2.301, 2.882], [0.937, 12.572, 2.504], [6.335, 6.844, 1.207], [7.562, 13.198, 11.227], [8.713, 4.062, 12.565], [3.867, 3.774, 5.98], [11.139, 13.77, 7.011], [4.276, 0.93, 12.782], [2.451, 8.029, 12.597], [9.885, 9.721, 10.383], [9.276, 3.144, 2.388], [11.769, 13.613, 11.705], [5.701, 6.204, 11.995], [11.757, 2.442, 12.027], [11.617, 4.56, 0.487], [1.425, 9.077, 10.739], [11.763, 6.395, 12.142], [2.004, 1.428, 7.173], [6.012, 9.471, 12.897], [7.088, 1.597, 4.651], [11.739, 8.125, 4.159], [0.402, 12.448, 10.055], [2.796, 6.936, 5.978], [5.792, 9.589, 3.771], [12.51, 13.905, 0.893], [10.351, 3.119, 6.032], [5.32, 8.836, 7.093], [5.584, 5.162, 7.029], [0.033, 4.282, 13.801], [6.025, 12.375, 7.809], [0.121, 3.96, 2.869], [5.386, 7.96, 9.361], [12.692, 10.835, 2.297], [10.473, 11.563, 14.138], [0.506, 0.877, 12.5], [12.087, 9.681, 11.221], [7.28, 0.898, 10.941], [13.869, 7.469, 0.86], [8.629, 14.088, 1.768], [0.812, 8.877, 3.845], [2.487, 1.816, 1.082], [2.156, 6.217, 8.206], [4.362, 3.775, 3.735], [3.04, 11.766, 12.691], [4.636, 13.402, 3.478], [11.126, 9.836, 6.88], [13.559, 1.394, 0.742], [0.065, 3.789, 10.076], [2.195, 4.18, 12.744]], "Si": [[7.711, 1.486, 2.44], [13.997, 2.875, 12.088], [12.241, 8.615, 1.995], [4.354, 5.988, 8.805], [8.633, 3.316, 4.551], [10.955, 4.392, 12.89], [11.977, 6.706, 14.407], [12.127, 11.499, 12.563], [10.885, 13.82, 13.846], [4.524, 0.934, 0.49], [14.485, 10.951, 3.742], [1.061, 11.084, 11.753], [3.775, 9.73, 13.421], [2.33, 1.968, 13.398], [5.672, 9.029, 1.575], [9.366, 4.522, 7.599]], "Te": [[14.27, 0.515, 7.684], [2.22, 14.05, 4.126], [13.976, 5.008, 5.029], [12.888, 2.891, 8.483], [9.226, 1.664, 9.386], [2.961, 5.748, 2.743], [8.08, 6.122, 11.136], [2.48, 12.25, 8.552], [11.07, 14.217, 4.477], [3.462, 0.175, 8.895], [8.27, 8.961, 3.932]]}}, "run_times": ["melt and quench on a learned NEP in LAMMPS, and an anneal on PET-MAD-S 1.6, 6 runs (100 atoms): 922 to 1,114 s each on 4 vCPUs (AMD EPYC).", "r²SCAN+rVV10 relaxation in VASP, 6 runs (100 atoms): 410 to 3,021 s each on 16 vCPUs (AMD EPYC, Intel Xeon).", "r²SCAN response to a field in VASP, 2 runs (100 atoms): 1,105 to 3,816 s each on 16 vCPUs (AMD EPYC, Intel Xeon).", "r²SCAN+rVV10 force constants in VASP, 2 runs (100 atoms): 635 to 672 s each on 16 vCPUs (Intel Xeon).", "r²SCAN+rVV10 elastic constants in VASP, 6 runs (100 atoms): 740 to 1,695 s each on 16 vCPUs (AMD EPYC, Intel Xeon).", "HSE06 levels in VASP, 4 runs (100 atoms): 160 to 184 s each on 16 vCPUs (AMD EPYC, Intel Xeon).", "r²SCAN optical spectrum in VASP, 4 runs (100 atoms): 499 to 811 s each on 16 vCPUs (AMD EPYC, Intel Xeon).", "r²SCAN response to a field in VASP, with no result, 2 runs: 83 to 91 s each on 16 vCPUs (AMD EPYC, Intel Xeon)."]}